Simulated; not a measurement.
{"formula": "Pt5Au3", "space_group": "Pmmm", "property": "electric field gradients and quadrupole couplings", "method": {"name": "r²SCAN", "program": "dft", "known_error": "These runs use's own PAW data, which differ from the ground state's."}, "notes": ["The gradients are for atoms at rest. Vzz is the tensor's principal value of largest size. A coupling is the size of eQVzz/h, for the isotope's tabulated quadrupole moment Q (Stone, IAEA, INDC(NDS)-0833, 2021). A site's number counts its element's sites in the structure's order.", "Spin–orbit coupling is left out, which can move the gradients at and beside Pt and Au. In our tests it moved some heavy elements' by next to nothing, and Bi's in Bi₂Se₃ by over half."], "caution": "Some of these results are doubtful; see the notes after them.", "structure": {"cell": {"a": 2.807, "b": 5.624, "c": 8.144}, "sites": [["Pt", "1a", 0, 0, 0], ["Pt", "4v", 0.5, 0.2465, 0.2451], ["Au", "1c", 0, 0, 0.5], ["Au", "1e", 0, 0.5, 0], ["Au", "1g", 0, 0.5, 0.5]], "relaxed_in": "r²SCAN", "starting_structure": "a calculated one from the Alexandria database"}, "values": {"sites": {"Pt1": {"Vzz_1e21_V_per_m2": null}, "Pt2": {"Vzz_1e21_V_per_m2": -4.85, "asymmetry": 0.4}, "Au1": {"Vzz_1e21_V_per_m2": -2.66, "asymmetry": 0.21, "Vzz_axis": "along c", "isotope": "197Au", "quadrupole_coupling_size_MHz": 35.2, "highest_NQR_line_MHz": 17.7}, "Au2": {"Vzz_1e21_V_per_m2": 2.59, "asymmetry": 0.49, "Vzz_axis": "along a (towards a neighbouring Au)", "isotope": "197Au", "quadrupole_coupling_size_MHz": 34.3, "highest_NQR_line_MHz": 17.8}, "Au3": {"Vzz_1e21_V_per_m2": -2.19, "asymmetry": 0.31, "Vzz_axis": "along c", "isotope": "197Au", "quadrupole_coupling_size_MHz": 28.9, "highest_NQR_line_MHz": 14.7}}}, "ground_state": {"method": "r²SCAN", "program": "dft", "energy_above_hull_meV_per_atom": 61, "magnetic_order": "none"}, "notes_on_the_results": {"notes": ["In 10²¹ V/m², Vzz comes out as +2.87 (asymmetry 0.70) at Pt1. That isn't given as a value, since it changes much with the k-points.", "At Au1, a coarser mesh of k-points changes the gradient by 6%.", "By Löwdin's projections in the DFT code, Au1's d orbitals hold 9.71 electrons, and dxy + dx²−y² − (dxz + dyz)/2 − dz² is +0.01, with z along the axis of Vzz; Au2's d orbitals hold 9.69 electrons, and dxy + dx²−y² − (dxz + dyz)/2 − dz² is −0.02, with z along the axis of Vzz; Au3's d orbitals hold 9.68 electrons, and dxy + dx²−y² − (dxz + dyz)/2 − dz² is +0.01, with z along the axis of Vzz. These counts move charge from anions to cations, so they compare only between sites with like neighbours, and to about 0.03 electron. A positive imbalance makes Vzz more positive, but uneven p orbitals, which aren't counted, often outweigh it.", "The gradient at Pt2 is what is left of large parts that cancel.", "The gradient at Au1, Au2 and Au3 is less sure than the known error says. Those of linear gold(I) were 11 to 38% too small, and those of square-planar gold(III) up to 1.9 mm/s off, most of all where the measured one is near zero.", "At Pt2, a coarser mesh of k-points may change the gradient by up to a quarter, or by 0.04 × 10²¹ V/m² where it is small.", "We haven't compared a gradient at Pt2 with measurement, so the known error doesn't cover it."]}, "run_times": {"this_property": ["r²SCAN single point with electric field gradients (8 atoms, 2,940 k-points): 57 s on 4 vCPUs (Intel Xeon).", "r²SCAN single point with electric field gradients on a coarser k-mesh as a check (8 atoms, 1,512 k-points): 43 s on 4 vCPUs (Intel Xeon).", "r²SCAN single point (8 atoms, 700 k-points): 68 s on 4 vCPUs (Intel Xeon).", "Together these used 11 vCPU-minutes."]}}